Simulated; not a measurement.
{"material": "Ti2TlC", "space_group": "P6_3/mmc (194)", "method": "Plane-wave PAW DFT in our DFT code, on a perfect, fully ordered crystal, which may really be disordered, or stable only at another pressure or temperature. The main method, r²SCAN, relaxed it at 0 K within its space group, and searched its primitive cell for a lower electronic or magnetic state. Its Fermi surface is in r²SCAN, PBEsol, LAK (the meta-GGA of Lebeda, Aschebrock and Kümmel), HSE06 and r²SCAN with spin–orbit coupling, all from that structure and any moments, with no further search. Spin–orbit coupling is left out unless it's named. The interpolated bands were cut into sheets at a row of energies, for a thermal mean at 295 K, and Chambers's formula was summed over the electrons' semiclassical orbits on them, without magnetic breakdown. Except in any section on phonons, the scattering isn't calculated. Every state is assumed to have either the same mean free path λ or the same relaxation time, whose size then cancels from the weak-field Hall coefficient.", "definitions": "The Hall tensor R is that of E = (R B) × J, and is negative for electrons. Its mean is a third of its trace. The Hall density is 1/|eR|, from that mean, and counts the carriers only for a single round pocket. ρλ is the resistivity times an equal path, and its mean is that of the mean conductivity. The Hall mobility is the size of the mean R over the mean resistivity, so in an anisotropic metal it mixes directions. It's left out where the anisotropy is extreme, or puts it above the mobility for every choice of axes. The ballistic conductance is per area of the named plane. x lies along a, y in the plane of a and b, and z at right angles to both.", "tests": "Our tests, as shares of a Hall tensor's largest component (or of 0.5e-10 m³/C, if that is more), for assumed scattering: in the main method, finer meshes and sheets moved about 4,000 metals' tensors at 0 K by a median 0.3%, about one in 100 by over 10%, and the worst by 56%. Our own sum over the triangles stands in for the orbits where the usual sheets failed, where ρλ differs over tenfold between directions, or where the tensors at 0 and 295 K lie very far apart. In PBEsol, VASP with BoltzTraP2 repeated 131 cells of up to 8 atoms within a median 2.5% for equal paths and 5% for equal times, though a tenth were over about 20% off, and the worst 73%. The finer settings moved the mean transverse magnetoresistance at 100 T nm by a median 0.3% of itself and up to 20%, where it's over 0.001%. HSE06's k-mesh is twice as coarse as the others', and neither it nor the phonons' meshes were tested.", "lab_check": "Our Hall coefficients missed their lab check, which was fixed beforehand for equal paths. In 15 nonmagnetic compounds at room temperature, two of them silicides and none an aluminide, the main method's differed from the measured ones by a median 59%, with one sign wrong, and 5 of 14 elements' signs were wrong too. For equal times the compounds' differed by 57%, with no sign wrong. With the phonons' own scattering they differed by 39%, with no sign wrong, in the 14 that gave a value. Most of the measurements are of films or were read off figures, and three doubtful ones were left out. Other studies of three of our worst misses, which we looked for only afterwards, differ from those used by up to tenfold and lie nearer to ours, so these figures may overstate our errors up to twofold.", "series": ["Crystals in P6_3/mmc with 2 C, 2 Tl and 4 X in the primitive cell: Hall coefficients", "Crystals in P6_3/mmc with 2 C, 4 Ti and 2 X in the primitive cell: Hall coefficients"], "doubts": ["Some of these results are doubtful; see the notes after them."], "with_the_phonons'_scattering": "Its phonons weren't calculated, so its stability is unchecked too.", "Hall_coefficient_at_295_K_for_assumed_scattering_1e-10_m3_C": {"r²SCAN": {"equal_mean_free_paths": {"field along a": 2.65, "field along c": 4.69, "mean": 3.33}, "equal_relaxation_times": {"field along a": 0.355, "field along c": 2.26, "mean": 0.99}}, "PBEsol": {"equal_mean_free_paths": {"field along a": 2.92, "field along c": 4.78, "mean": 3.54}, "equal_relaxation_times": {"field along a": 1.23, "field along c": 2.32, "mean": 1.59}}, "LAK": {"equal_mean_free_paths": {"field along a": 2.59, "field along c": 4.64, "mean": 3.27}, "equal_relaxation_times": {"field along a": 0.228, "field along c": 2.3, "mean": 0.919}}, "HSE06": {"equal_mean_free_paths": {"field along a": 1.19, "field along c": 4.54, "mean": 2.3}, "equal_relaxation_times": {"field along a": -1.42, "field along c": 2.22, "mean": -0.207}}, "r²SCAN with spin–orbit coupling": {"equal_mean_free_paths": {"field along a": 3.07, "field along c": 4.45, "mean": 3.53}, "equal_relaxation_times": {"field along a": 1.48, "field along c": 2.04, "mean": 1.67}}}, "its_mean_for_equal_paths": {"sign": "All 5 methods with a value have it positive, though they share that assumption.", "range_across_methods_1e-10_m3_C": 1.24, "as_percent_of_their_mean_size": 39.0, "equal_times_give_the_opposite_sign_in": ["HSE06"]}, "from_that_mean": {"r²SCAN": {"sign": "as of holes", "Hall_density_1e22_per_cm3": 1.87, "Hall_density_per_atom": 0.286, "Hall_mobility_for_each_nm_of_path_cm2_V_s": 1.62}, "PBEsol": {"sign": "as of holes", "Hall_density_1e22_per_cm3": 1.76, "Hall_density_per_atom": 0.269, "Hall_mobility_for_each_nm_of_path_cm2_V_s": 1.73}, "LAK": {"sign": "as of holes", "Hall_density_1e22_per_cm3": 1.91, "Hall_density_per_atom": 0.291, "Hall_mobility_for_each_nm_of_path_cm2_V_s": 1.59}, "r²SCAN with spin–orbit coupling": {"sign": "as of holes", "Hall_density_1e22_per_cm3": 1.77, "Hall_density_per_atom": 0.27, "Hall_mobility_for_each_nm_of_path_cm2_V_s": 1.69}}, "by_band_in_r²SCAN_for_equal_paths": {"about": "The bands near the Fermi level, upwards in energy, but for those with next to no part. Two that a screw axis sticks together on a face of the zone count as one.", "bands": [{"percent_of_the_conductivity": 29.0, "part_of_the_mean_Hall_coefficient_1e-10_m3_C": 0.651}, {"percent_of_the_conductivity": 67.4, "part_of_the_mean_Hall_coefficient_1e-10_m3_C": 5.82}, {"percent_of_the_conductivity": 3.6, "part_of_the_mean_Hall_coefficient_1e-10_m3_C": -3.14}]}, "magnetoresistance": {"about": "The rise of the resistivity in a field, in % and to no finer than 0.001, for equal paths. It depends only on the field times the path. A mean is over fields and currents along x, y and z. These values have no lab check.", "transverse_mean": {"r²SCAN": {"100 T nm": 1.3, "1000 T nm": 38.0}, "PBEsol": {"100 T nm": 1.1, "1000 T nm": 36.0}, "LAK": {"100 T nm": 1.2, "1000 T nm": 38.0}, "HSE06": {"100 T nm": 1.0, "1000 T nm": 39.0}, "r²SCAN with spin–orbit coupling": {"100 T nm": 2.1, "1000 T nm": 67.0}}, "longitudinal_mean": {"r²SCAN": {"100 T nm": 0.19, "1000 T nm": 4.1}, "PBEsol": {"100 T nm": 0.18, "1000 T nm": 4.1}, "LAK": {"100 T nm": 0.18, "1000 T nm": 3.9}, "HSE06": {"100 T nm": 0.16, "1000 T nm": 3.6}, "r²SCAN with spin–orbit coupling": {"100 T nm": 0.17, "1000 T nm": 3.9}}, "in_r²SCAN_at_100_T_nm": {"field along x": {"current along x": 0.15, "current along y": 0.51, "current along z": 2.7}, "field along y": {"current along x": 0.5, "current along y": 0.16, "current along z": 2.8}, "field along z": {"current along x": 0.53, "current along y": 0.52, "current along z": 0.26}}}, "Fermi_surface": {"r²SCAN": {"rho_lambda_1e-16_ohm_m2": {"along a": 15.2, "along c": 71.5, "mean": 20.6}, "mean_speed_1e5_m_s": 5.37, "ballistic_conductance_1e15_S_m2": {"(0001)": 0.157, "(10-10)": 0.445, "(11-20)": 0.425, "(10-11)": 0.439}}, "PBEsol": {"rho_lambda_1e-16_ohm_m2": {"along a": 15.2, "along c": 67.8, "mean": 20.5}, "mean_speed_1e5_m_s": 5.1, "ballistic_conductance_1e15_S_m2": {"(0001)": 0.165, "(10-10)": 0.444, "(11-20)": 0.427, "(10-11)": 0.438}}, "LAK": {"rho_lambda_1e-16_ohm_m2": {"along a": 15.2, "along c": 71.5, "mean": 20.6}, "mean_speed_1e5_m_s": 5.51, "ballistic_conductance_1e15_S_m2": {"(0001)": 0.157, "(10-10)": 0.444, "(11-20)": 0.425, "(10-11)": 0.438}}, "HSE06": {"rho_lambda_1e-16_ohm_m2": {"along a": 15.2, "along c": 77.3, "mean": 20.8}, "mean_speed_1e5_m_s": 6.78, "ballistic_conductance_1e15_S_m2": {"(0001)": 0.148, "(10-10)": 0.442, "(11-20)": 0.421, "(10-11)": 0.436}}, "r²SCAN with spin–orbit coupling": {"rho_lambda_1e-16_ohm_m2": {"along a": 15.3, "along c": 78.4, "mean": 21.0}, "mean_speed_1e5_m_s": 5.18, "ballistic_conductance_1e15_S_m2": {"(0001)": 0.147, "(10-10)": 0.438, "(11-20)": 0.42, "(10-11)": 0.432}}}, "at_0_K": {"Hall_coefficient_1e-10_m3_C": {"r²SCAN": {"equal_mean_free_paths": {"field along a": 2.33, "field along c": 4.82, "mean": 3.16}, "equal_relaxation_times": {"field along a": -0.104, "field along c": 2.36, "mean": 0.718}}}, "largest_change_of_a_component_with_finer_meshes_and_sheets_in_r²SCAN": {"equal_mean_free_paths": {"1e-10_m3_C": 0.009, "percent_of_the_largest_component": 0.2}, "equal_relaxation_times": {"1e-10_m3_C": 0.016, "percent_of_the_largest_component": 0.7}}}, "copper_calculated_likewise": {"Hall_coefficient_at_295_K_1e-10_m3_C": {"with_the_phonons'_scattering": {"r²SCAN": -0.399, "PBEsol": -0.389, "RPBE": -0.477}, "equal_mean_free_paths": {"r²SCAN": -0.357, "PBEsol": -0.358, "LAK": -0.35, "HSE06": -0.375}, "equal_relaxation_times": {"r²SCAN": -0.452, "PBEsol": -0.453, "LAK": -0.444, "HSE06": -0.472}}, "transverse_magnetoresistance_at_100_T_nm_percent": {"r²SCAN": 0.027, "PBEsol": 0.027, "LAK": 0.027, "HSE06": 0.028}}, "structure_in_r²SCAN": {"conventional_cell": {"lengths_A": [3.1611, 3.1611, 14.1145], "angles_deg": [90.0, 90.0, 120.0]}, "primitive_vectors_A": [[3.1611, 0.0, 0.0], [-1.5806, 2.7376, 0.0], [0.0, 0.0, 14.1145]], "fractional_sites": [["Ti", 0.3333, 0.6667, 0.5778], ["Ti", 0.6667, 0.3333, 0.0778], ["Ti", 0.6667, 0.3333, 0.4222], ["Ti", 0.3333, 0.6667, 0.9222], ["Tl", 0.3333, 0.6667, 0.25], ["Tl", 0.6667, 0.3333, 0.75], ["C", 0.0, 0.0, 0.0], ["C", 0.0, 0.0, 0.5]]}, "notes_on_the_results": {"doubts": ["In HSE06 the program warned of a possible lower state, with a gap or unpaired spins, though true metals can get that warning too. None was searched for.", "In r²SCAN its ρλ differs 4.7-fold between directions, so a polycrystal's Hall coefficient can lie far from this mean."]}, "run_times": ["r²SCAN relaxation of the crystal, with a search for lower electronic states, in our DFT code (8 atoms): 85 s on 32 vCPUs (Intel Xeon).", "r²SCAN Fermi sheets at 295 K, with their orbits in a magnetic field, in our DFT code (8 atoms): 129 s on 16 vCPUs (Intel Xeon).", "r²SCAN Fermi sheets at 0 K, with their orbits in a magnetic field, in our DFT code, 2 runs (8 atoms): 20 s each on 16 vCPUs (AMD EPYC, Intel Xeon).", "PBEsol Fermi sheets at 295 K, with their orbits in a magnetic field, in our DFT code (8 atoms): 152 s on 16 vCPUs (Intel Xeon).", "LAK Fermi sheets at 295 K, with their orbits in a magnetic field, in our DFT code (8 atoms): 60 s on 16 vCPUs (Intel Xeon).", "HSE06 Fermi sheets at 295 K, with their orbits in a magnetic field, in our DFT code (8 atoms): 78 s on 16 vCPUs (AMD EPYC).", "r²SCAN with spin–orbit coupling Fermi sheets at 295 K, with their orbits in a magnetic field, in our DFT code (8 atoms): 98 s on 16 vCPUs (AMD EPYC)."]}